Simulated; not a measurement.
{"formula": "Pt5Cu2", "space_group": "C2/c", "property": "relaxed structure and formation energy", "method": {"name": "r²SCAN", "program": "dft", "known_error": "On alloys and other crystals with few anions or none in our tests, it missed measured formation enthalpies by 0.05 eV per atom and volumes by 1.5% on average. Its competing phases and elements may have used any of our builds. Put on one zero, their energies agreed within 0.13 meV per atom in nine of ten, but about one magnetic run in fifty ended in another state."}, "notes": ["A learned potential took the relaxation's first steps, and DFT finished it. No distortion of lower symmetry was looked for, except any that an order of spins or orbitals brings, so the crystal may be unstable against one.", "The values with spin–orbit coupling rest on a further run, with no atom moved. All the others leave it out.", "The hull is built from a list of measured and predicted phases of these elements, in the same method. Most of those were relaxed by a learned potential and then loosely by DFT, which in a few left the potential's cell as it was.", "In our tests the cohesive energies of 22 transition metals missed by 0.4 eV per atom on average, and a compound carries its elements' errors in proportion.", "The states at the Fermi level are averaged over about 0.1 eV.", "A label such as Pt1 counts that element's sites, in the structure's order.", "The formation energy is relative to fcc Pt and fcc Cu.", "Our list of phases has no other structure of this formula, so none was compared."], "structure": {"cell": {"a": 12.272, "b": 4.669, "c": 7.033, "beta": 91.99}, "sites": [["Pt", "4e", 0, 0.1654, 0.25], ["Pt", "8f", 0.1372, 0.1694, 0.9645], ["Pt", "8f", 0.2131, 0.3344, 0.3194], ["Cu", "8f", 0.0688, 0.3358, 0.6073]], "relaxed_in": "r²SCAN", "before_relaxation": {"source": "a calculated one from the Alexandria database", "space_group": "C2/c", "cell": {"a": 12.334, "b": 4.731, "c": 7.11, "beta": 92.03}, "sites": [["Pt", "4e", 0, 0.1642, 0.25], ["Pt", "8f", 0.1378, 0.1683, 0.9647], ["Pt", "8f", 0.2131, 0.3352, 0.32], ["Cu", "8f", 0.0691, 0.3363, 0.6074]]}}, "values": {"formation_energy_eV_per_atom": -0.07, "energy_above_hull_meV_per_atom": 78, "cohesive_energy_eV_per_atom": 5.24, "band_gap_eV": 0.0, "states_at_fermi_level_per_eV_per_atom": 0.91, "unenhanced_sommerfeld_coefficient_mJ_per_K2_per_mol_of_atoms": 2.15, "density_g_per_cm3": 18.18, "volume_Å3_per_atom": 14.38, "magnetic_order": "none", "formation_energy_with_spin_orbit_eV_per_atom": -0.063, "band_gap_with_spin_orbit_eV": 0.0, "states_at_fermi_level_with_spin_orbit_per_eV_per_atom": 0.9, "dimensions_of_bonding": 3, "is_polar": false, "nearest_neighbours_Å": {"Pt–Cu": 2.67, "Pt–Pt": 2.67}, "neighbours": {"Pt1": "6 Pt (2 at 2.67, 2 at 2.72 and 2 at 2.76 Å) and 6 Cu (2 at 2.68, 2 at 2.69 and 2 at 2.74 Å) [anticuboctahedron]", "Pt2": "8 Pt at 2.67 to 2.89 Å and 4 Cu at 2.67 to 2.73 Å [anticuboctahedron]", "Pt3": "9 Pt at 2.70 to 2.82 Å and 3 Cu (1 at 2.74, 1 at 2.75 and 1 at 2.82 Å) [anticuboctahedron]", "Cu": "10 Pt at 2.67 to 2.82 Å and 2 Cu at 2.67 and 2.70 Å [anticuboctahedron]"}, "lowest_mixture_of_other_formulas": [{"formula": "Pt3Cu", "space_group": "Cmmm", "share_of_atoms": 0.857, "formation_energy_eV_per_atom": -0.141, "structure_is_from": "Alexandria"}, {"formula": "PtCu", "space_group": "R-3m", "share_of_atoms": 0.143, "formation_energy_eV_per_atom": -0.184, "structure_is_from": "the Materials Project"}], "energy_above_that_mixture_meV_per_atom": 78}, "notes_on_the_results": {"notes": ["No lower state came from starting with parallel or opposed spins."]}, "run_times": {"relaxation_and_ground_state": ["The learned potential PET-MAD, first guess at the structure, which DFT may not use (14 atoms): 10 s on 4 vCPUs (Intel Xeon).", "r²SCAN single point, 2 runs (14 atoms): 25 s (162 k-points, light settings) and 29 s (50 k-points, spin-polarised) on 4 vCPUs (Intel Xeon).", "r²SCAN single point, 11 runs (14 atoms): from 11 s to 52 s (both of those: 162 k-points, spin-polarised, light settings) on 16 vCPUs (Intel Xeon), summing to 4.3 min.", "r²SCAN relaxation (14 atoms, 192 k-points, 5 steps): 30 s on 16 vCPUs (Intel Xeon).", "r²SCAN single point with band energies (14 atoms, 240 k-points, bands at 315 k-points): 47 s on 16 vCPUs (Intel Xeon).", "r²SCAN single point with density of states (14 atoms, 108 k-points, 864-point k-mesh for the density of states): 31 s on 16 vCPUs (Intel Xeon).", "r²SCAN+SOC single point with density of states (14 atoms, 108 k-points, 864-point k-mesh for the density of states): 2.1 min on 16 vCPUs (Intel Xeon).", "Together these used 2.3 vCPU-hours."]}}